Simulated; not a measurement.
{"formula": "TiMoZn4", "space_group": "F-43m", "property": "relaxed structure and formation energy", "method": {"name": "r²SCAN", "program": "dft", "known_error": "On alloys and other crystals with few anions or none in our tests, it missed measured formation enthalpies by 0.05 eV per atom and volumes by 1.5% on average. Its competing phases and elements may have used any of our builds. Put on one zero, their energies agreed within 0.13 meV per atom in nine of ten, but about one magnetic run in fifty ended in another state."}, "notes": ["A learned potential took the relaxation's first steps, and DFT finished it. No distortion of lower symmetry was looked for, except any that an order of spins or orbitals brings, so the crystal may be unstable against one.", "The hull is built from a list of measured and predicted phases of these elements, in the same method. Most of those were relaxed by a learned potential and then loosely by DFT, which in a few left the potential's cell as it was.", "In our tests the cohesive energies of 22 transition metals missed by 0.4 eV per atom on average, and a compound carries its elements' errors in proportion.", "The states at the Fermi level are averaged over about 0.1 eV.", "The formation energy is relative to ω-Ti (lower in r²SCAN than its usual form), bcc Mo and hcp Zn.", "Our list of phases has no other structure of this formula, so none was compared."], "structure": {"cell": {"a": 6.958}, "sites": [["Ti", "4a", 0, 0, 0], ["Mo", "4c", 0.25, 0.25, 0.25], ["Zn", "16e", 0.6247, 0.6247, 0.6247]], "relaxed_in": "r²SCAN", "before_relaxation": {"source": "a calculated one from the Alexandria database", "space_group": "F-43m", "cell": {"a": 7.029}, "sites": [["Ti", "4a", 0, 0, 0], ["Mo", "4c", 0.25, 0.25, 0.25], ["Zn", "16e", 0.6247, 0.6247, 0.6247]]}}, "values": {"formation_energy_eV_per_atom": -0.154, "energy_above_hull_meV_per_atom": 30, "cohesive_energy_eV_per_atom": 2.85, "band_gap_eV": 0.0, "states_at_fermi_level_per_eV_per_atom": 0.42, "unenhanced_sommerfeld_coefficient_mJ_per_K2_per_mol_of_atoms": 0.99, "density_g_per_cm3": 7.99, "volume_Å3_per_atom": 14.04, "magnetic_order": "none", "dimensions_of_bonding": 3, "is_polar": false, "nearest_neighbours_Å": {"Zn–Zn": 2.45, "Mo–Zn": 2.88, "Ti–Zn": 2.89}, "neighbours": {"Ti": "12 Zn at 2.89 Å and 4 Mo at 3.01 Å", "Mo": "12 Zn at 2.88 Å and 4 Ti at 3.01 Å", "Zn": "6 Zn (3 at 2.45 and 3 at 2.47 Å), 3 Mo at 2.88 Å and 3 Ti at 2.89 Å [icosahedron]"}, "lowest_mixture_of_other_formulas": [{"formula": "TiMoZn6", "space_group": "P4/mmm", "share_of_atoms": 0.706, "formation_energy_eV_per_atom": -0.166, "structure_is_by_analogy": true}, {"formula": "TiZn2", "space_group": "P6_3/mmc", "share_of_atoms": 0.206, "formation_energy_eV_per_atom": -0.29, "structure_is_from": "the Materials Project"}, {"formula": "TiMo8", "space_group": "I4/mmm", "share_of_atoms": 0.088, "formation_energy_eV_per_atom": -0.084, "structure_is_from": "OQMD"}], "energy_above_that_mixture_meV_per_atom": 30}, "notes_on_the_results": {"notes": ["No lower state came from starting with parallel or opposed spins."]}, "run_times": {"relaxation_and_ground_state": ["The learned potential PET-MAD, first guess at the structure, which DFT may not use (6 atoms): 15 s on 4 vCPUs (AMD EPYC).", "r²SCAN single point, 10 runs: from 4 s (6 atoms, 7×7×7 k-mesh, light settings) to 25 s (12 atoms, 256 k-points, spin-polarised, light settings) on 4 vCPUs (AMD EPYC), summing to 1.8 min.", "r²SCAN relaxation (6 atoms, 432 k-points, 5 steps): 10 s on 4 vCPUs (AMD EPYC).", "r²SCAN single point with band energies (6 atoms, 8×8×8 k-mesh, bands at 108 k-points): 10 s on 4 vCPUs (AMD EPYC).", "Together these used 9.3 vCPU-minutes."]}}